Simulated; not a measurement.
{"formula": "V2O5", "space_group": "Pmmn", "property": "band gap under pressure", "method": {"name": "r²SCAN+rVV10, from cells of slightly less and more volume with the shape and atoms relaxed, at 0 K", "program": "dft", "known_error": "In our tests of r²SCAN on nine mostly stiff crystals without moments, the gap's dE/d ln V was on average 1.0 eV from the measured one and its dE/dP 7 meV per GPa, though a soft crystal's error per GPa can be many times that."}, "notes": ["The remaining notes are on the crystal's structure and ground state.", "A real form can lie above another if it is made at high pressure or temperature. DFT can also misrank two forms, as r²SCAN puts rutile above anatase, and hcp Co above bcc.", "In our tests on thirteen oxides of pentavalent V, the gap in r²SCAN was from 13% narrower than the measured one to 30% wider, and more often wider."], "caution": "The crystal's structure or ground state is in some doubt; see the notes after the results.", "structure": {"origin_choice": 2, "cell": {"a": 3.535, "b": 11.564, "c": 4.222}, "sites": [["V", "4e", 0.25, 0.1018, 0.1119], ["O", "2a", 0.25, 0.25, 1.0065], ["O", "4e", 0.25, 0.1032, 0.4853], ["O", "4e", 0.25, 0.5687, 0.9962]], "relaxed_in": "r²SCAN+rVV10", "starting_structure": "a calculated one from the Materials Project"}, "values": {"gap_slope_with_pressure_meV_per_GPa": -92.0, "gap_slope_with_log_volume_eV": 4.4, "least_direct_gap_slope_with_log_volume_eV": 2.4, "hydrostatic_bulk_modulus_GPa": 47.8}, "measured": ["Measured: bulk modulus 50 GPa."], "ground_state": {"method": "r²SCAN+rVV10", "program": "dft", "energy_above_hull_meV_per_atom": 13, "band_gap_eV": 2.05, "magnetic_order": "none"}, "notes_on_the_results": {"notes": ["With 2% less and more volume (steps of 0.02 in ln V), and the shape and atoms relaxed, the pressure changes by +1.08 and −0.83 GPa, which is a bulk modulus of 47.8 GPa. Each 1% of volume changes a by 0.06%, b by −0.08% and c by 1.03%.", "The r²SCAN+rVV10 gap changes by −92 meV when squeezed and by +84 meV when stretched, so dE/d ln V is 4.40 eV and dE/dP is −92.0 meV per GPa.", "The least direct gap changes by −45 meV when squeezed and by +51 meV when stretched, so its dE/d ln V is 2.40 eV and its dE/dP is −50.1 meV per GPa.", "The remaining notes are on the crystal's structure and ground state.", "The crystal's relaxation moved far from the starting structure.", "The crystal lies 13 meV per atom above another structure of this formula, one from our own calculations in space group P4/n."]}, "run_times": {"this_property": ["r²SCAN+rVV10 relaxation in a fixed cell, 6 runs (14 atoms, 224 k-points): from 13 s (1 step) to 63 s (7 steps) on 16 vCPUs (AMD EPYC), summing to 3.4 min.", "r²SCAN+rVV10 single point with band energies, 3 runs (14 atoms, 48 k-points): from 15 s (bands at 44 k-points) to 17 s (bands at 46 k-points) on 4 vCPUs (Intel Xeon), summing to 48 s.", "Together these used 57 vCPU-minutes."]}}